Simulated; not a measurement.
{"formula": "LaTmO3", "space_group": "Pnma", "property": "point defect", "of": {"defect": "Ce on La's site"}, "method": {"name": "HSE06 supercell at one k-point, with the atoms held where r²SCAN left them after a search in PBEsol, and corrected for its size", "program": "VASP 6.6.1, with our DFT code for the band gap and the permittivities, and pydefect 0.10.1 for the correction", "known_error": "Levels of a 4f shell weren't checked against measurement, but in r²SCAN Eu's lay 1.1 and 2.9 eV nearer the valence band, in two crystals, than an empirical model of spectra puts them."}, "notes": ["Charges from +1 to −1 were calculated, in a supercell of 80 atoms whose images lie 11.7 Å apart. There, at one mean-value k-point, away from Γ, VASP relaxed 13 defect structures with PBEsol, and then, with r²SCAN, the best at each charge that the defect held. A relaxation stops, often at its first step in the second functional, once it is predicted to gain under 4 meV more in the first or 8 meV in the second, and that gain is counted. One that runs out of steps may have up to 50 meV left. The size correction (after Kumagai and Oba) uses a static permittivity of 27 to 38 by axis.", "Each charge's spin was chosen at a k-point that splits degenerate levels, and in PBEsol unless another came close there, so a higher one may be the true one. Only the nearest neighbours are listed, so longer bonds may be left out.", "The remaining notes are on the crystal's structure and ground state.", "Tm is calculated as trivalent, with its 4f electrons held in the core, so their moment and levels are left out. Its PAW file is pslibrary's, regenerated with an added f projector that was set by agreement with VASP.", "Tm's empty 4f level may really lie below the conduction band, and narrow the gap.", "The gap in r²SCAN is usually too narrow, unless a real 4f level lies inside it."], "caution": "Some of these results are doubtful; see the notes after them.", "structure": {"cell": {"a": 6.017, "b": 8.394, "c": 5.828}, "sites": [["La", "4c", 0.0487, 0.25, 0.4854], ["Tm", "4a", 0, 0, 0], ["O", "4c", 0.4485, 0.25, 0.6212], ["O", "8d", 0.196, 0.5645, 0.6944]], "relaxed_in": "r²SCAN", "starting_structure": "a calculated one from the Materials Project"}, "values": {"host_band_gap_eV": 6.45, "stable_charges": [1, 0, -1], "transition_levels": [{"charges": "+1/0", "above_valence_band_eV": 2.41, "below_conduction_band_eV": 4.04}, {"charges": "0/-1", "above_valence_band_eV": 6.29, "below_conduction_band_eV": 0.16}]}, "ground_state": {"method": "r²SCAN", "program": "our DFT code", "energy_above_hull_meV_per_atom": 0, "magnetic_order_without_4f_moments": "none"}, "notes_on_the_results": {"notes": ["VASP then ran HSE06 on three of the defect's structures and on the perfect cell, with the atoms held. Those are the states that were stable in r²SCAN or might become so, with any other spin that lay lowest in PBEsol but that neither of the two could hold, and the hybrid hasn't tested any other charge. The valence-band top is the perfect cell's highest level, moved by r²SCAN's step from its k-point to the true top, and the gap of 6.4 eV is HSE06's by our DFT code. The 4f electrons of Tm are held in the core, so any band edge, level or trapping that they would bring is left out.", "As the Fermi level rises through the gap, the defect's charge goes from +1 to 0, then −1. (+1/0) lies 2.41 eV above the valence-band top and 4.04 eV below the conduction-band bottom. (0/−1) lies 6.29 eV above the valence-band top and 0.16 eV below the conduction-band bottom.", "Counting from the valence-band top, the study from r²SCAN's energies, in the same gap, has (+1/0) at 2.88 eV; (0/−1) at 5.67 eV.", "At a charge of +1, it has 7 O at 2.22 to 2.94 Å, where La had 6 O at 2.37 to 2.77 Å. At a charge of 0, with one unpaired electron and 98% of the atoms' spin on one Ce, it has 6 O at 2.34 to 2.77 Å, where La had 6 O at 2.37 to 2.77 Å. At a charge of −1, with two unpaired electrons and 75% of the atoms' spin on one Ce, it has 6 O at 2.41 to 2.87 Å, where La had 6 O at 2.37 to 2.77 Å.", "Where Ce has a partly filled d or f shell, its levels are less sure, since its structures and spins come from semilocal functionals, and a hybrid too can misplace such a shell. Spin–orbit coupling is left out, though it is strong in the f shell of Ce. Much of the conduction-band bottom lies on La, whose 4f levels r²SCAN misplaces, so the defect's levels are less sure than usual.", "HSE06 often makes so wide a gap too narrow, by a few tenths of an eV or, in the widest, by over 2 eV, so levels may lie further from one edge or both than is given, and one just inside the true gap may be missed.", "The remaining notes are on the crystal's structure and ground state.", "Learned potentials relaxed some other structures of this formula and put them higher, and DFT didn't calculate them, so one may still be lower."]}, "run_times": {"this_property": ["Our DFT code, r²SCAN single point (20 atoms, 36 k-points): 16 s on 4 vCPUs (Intel Xeon Platinum 8259CL).", "Our DFT code, HSE06 single point with band energies (20 atoms, 24 k-points, bands at 2 k-points): 2.2 min on 16 vCPUs (Intel Xeon).", "Our DFT code, r²SCAN single point with band energies (20 atoms, 64 k-points, bands at 4 k-points): 24 s on 4 vCPUs (Intel Xeon 6975P-C).", "Our DFT code, r²SCAN DFPT Γ-point phonons, permittivity and Born charges with their ground state (20 atoms, 36 k-points, 144-point k-mesh for the field's response in a reduced basis): 3.9 min on 16 vCPUs (AMD EPYC).", "pydefect, finite-size charge corrections, 13 runs: 2 to 3 s each on 4 vCPUs (AMD EPYC), summing to 29 s.", "Its runs, timed or not, include those on the perfect crystal, and the semilocal search for the defect's structures."]}}